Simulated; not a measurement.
{"fragment": "CH3NCH", "formula": "C2H4N", "face": "HfN(100)", "about": "Part of a network of reactions for the thermal atomic layer deposition of HfN on itself. The slab was cut from the crystal at rev-vdW-DF2's lattice (a = 4.529 Å), and is 6.9 Å thick, with its lowest 50% of atoms held and Hf and N outermost. In rev-vdW-DF2 it had the lowest surface energy of 6 endings with the film's own formula, of 6 low-index faces that aren't polar, each in its smallest cell. In rev-vdW-DF2's tests of this slab with Cl, CO and an adatom, a finer k-mesh than the energies' moved an energy of adsorption by up to 0.02 eV (1.1%), a wider cell (where the site was the same) by 0.01 eV (0.6%), and more held layers by 0.07 eV (3.0%), where the percentages are of those energies' mean size. Its low work function can bring the program's warning of density in the vacuum, but 7.5 Å more vacuum moved the energies of NH₃, NH₂ and Br by at most 0.001 eV (0.1% of their binding). Vibrations are taken on a rigid slab, so by the reduced mass the stretch of a bond to one of its N, other than H's, can be a quarter or more too low.", "method": "Plane-wave PAW DFT. rev-vdW-DF2 made the structures and vibrations, from starts that learned potentials proposed, and r²SCAN+rVV10, optB88-vdW and RPBE are single points on those structures. optB88-vdW is close kin to rev-vdW-DF2, so their agreement shows little, and RPBE has no dispersion, so it binds large fragments too weakly. A star marks what is adsorbed. Each fragment is alone in its cell on a clean face, where a film that grows is crowded and rough. Energies are electronic, with no zero-point energy unless they say so. The slab is Hf40N40, with its lowest 40 atoms held, in a cell of 1.03 nm² by 25 Å, with a dipole correction. Its k-mesh is 2×2 shifted for structures and 3×3 for energies, which are extrapolated from a Gaussian smearing of 0.2 eV. Each energy had a search for lower electronic states. rev-vdW-DF2's also tested for a magnet, and the other methods have spin only where it found one. Free molecules and solids were relaxed in rev-vdW-DF2 too, in cells and meshes of their own, and each method has one cutoff for them and the slab. Atoms count as bonded within 1.22 times the sum of their covalent radii plus 0.1 Å, and hollows of different stacking aren't told apart. Wavenumbers are with the slab held still, so by the reduced mass the stretch of a bond to one of its atoms is too low, by up to about half where that atom is much the lighter.", "search": "The learned potential PET-MAD relaxed 112 starts, which were made by docking it at random sites. It then tried 64 changes to the lowest. Another learned potential relaxed 144 more starts. DFT relaxed 2 of the proposed structures.", "known_errors": ["Against 9 binding energies of H, O and small molecules on Ru, Rh and Ir, derived from measurements, the mean absolute error was 0.33 eV (29% of the mean size) in rev-vdW-DF2, 0.49 (43%) in r²SCAN+rVV10, 0.33 (29%) in optB88-vdW and 0.29 (25%) in RPBE. In rev-vdW-DF2, all of them were too strong. RPBE's error is mostly that of NH₃ and two alkanes, which it binds too weakly or not at all. In rev-vdW-DF2, 7 differences between them of over 0.2 eV (0.61 on average) were 25% off, and 100% had the right sign. So rev-vdW-DF2 missed our pass mark (0.2 eV and 25%, with differences under 50% off and 85% right in sign). Trends between faces are barely tested. No measured case had a halogen, a precursor or a large ligand, or was on Mo or a compound.", "A random 75 early fragments were searched again, about three times as hard and from another seed. In rev-vdW-DF2 that found a state over 0.1 eV lower (3% of a mean formation energy) in 6 of them, by at most 0.8 eV. The larger ones among them had had about 50 to 65 starts on PET-MAD, where later ones have 112."], "formation_energy_eV": {"reaction": "2 CH4(g) + NH3(g) → CH3NCH* + 3.5 H2(g)", "rev-vdW-DF2": 1.65, "r²SCAN+rVV10": 1.77, "optB88-vdW": 1.43, "RPBE": 2.48, "range": "1.05 eV, 57% of their mean size (0.34 eV without RPBE)", "signs": "agree"}, "in_rev-vdW-DF2": {"bonded": "C to 1 Hf; N to 1 Hf", "bonds_to_the_slab_Å": {"C1–Hf(s)": [2.34], "N3–Hf(s)": [2.29]}, "own_bonds_Å": {"C1–H2": 1.12, "C1–N3": 1.31, "N3–C4": 1.46, "C4–H5": 1.1, "C4–H6": 1.1, "C4–H7": 1.1}, "bader_charge_e": -0.77, "bader_charges_e": {"C1": 0.17, "H2": -0.03, "N3": -1.23, "C4": 0.32, "H5": 0.0, "H6": -0.0, "H7": -0.0}, "work_function_eV": {"clean": 2.87, "with_it": 2.85}, "d_band_centre_of_the_bonded_atoms_when_clean_eV": 1.44, "largest_move_of_a_slab_atom_Å": 0.19, "wavenumbers_cm-1": "75 129 143 214 223 318 327 613 801 940 1085 1100 1274 1351 1422 1424 1450 2798 2897 2957 2971", "poses_and_their_eV_above_it_on_the_structures_mesh": [["C to 1 Hf; N to 1 Hf", 0.0], ["C to 2 Hf; N to 2 Hf", 0.66]], "structure_Å": "C1 0.00 0.00 2.16; H2 -0.14 0.40 3.19; N3 0.42 -1.25 2.13; C4 0.67 -2.00 3.36; H5 0.45 -1.39 4.25; H6 1.72 -2.33 3.40; H7 0.04 -2.90 3.39; Hf(s) -0.32 0.96 0.05; Hf(s) 0.69 -2.05 0.00"}, "run_times": ["a search for a fragment's poses with the learned potential PET-MAD (87 atoms): 504 s on 16 vCPUs (AMD EPYC).", "relaxations with a learned potential, and not DFT (87 atoms): 20 s on one shared H100.", "rev-vdW-DF2 relaxation of a slab, 3 runs (80 to 87 atoms): 41 to 242 s each on 16 vCPUs (AMD EPYC, Intel Xeon).", "rev-vdW-DF2 single point on a slab, with a search for lower electronic states, 3 runs (80 to 87 atoms): 50 to 641 s each on 16 vCPUs (AMD EPYC, Intel Xeon).", "r²SCAN+rVV10 single point on a slab, with a search for lower electronic states, 2 runs (80 to 87 atoms): 185 to 221 s each on 16 vCPUs (AMD EPYC).", "optB88-vdW single point on a slab, with a search for lower electronic states, 2 runs (80 to 87 atoms): 68 to 109 s each on 16 vCPUs (AMD EPYC, Intel Xeon).", "RPBE single point on a slab, with a search for lower electronic states, 2 runs (80 to 87 atoms): 60 to 66 s each on 16 vCPUs (AMD EPYC).", "rev-vdW-DF2 force constants of an adsorbate by finite differences in the DFT code, 2 runs (87 atoms): 510 to 594 s each on 16 vCPUs (AMD EPYC, Intel Xeon)."]}